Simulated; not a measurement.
{"formula": "Hf2Se", "space_group": "P6_3/mmc", "property": "electron–phonon coupling and superconductivity", "method": {"name": "Harmonic phonons and their coupling to the electrons by linear response in r²SCAN, without spin–orbit coupling, and then the isotropic Eliashberg equations, with an assumed μ* of 0.13, the conventional value (arXiv:cond-mat/9604124), which we take at the phonons' root mean square energy", "program": "dft", "known_error": "In our tests on 39 superconductors it gave 0.3 to 5.5 times the measured transition temperature, and typically 1.3 times, on 20 its λ was typically 1.5 times the value inferred from experiment, and a few metals that hardly superconduct, or don't, got transitions of up to 12 K."}, "notes": ["The mesh of phonons stands for a supercell 12 Å wide. The electrons' smearing of 0.4 eV, with which the phonons were calculated, can hide a weak charge-density wave. For the sums over the Fermi surface, the phonons and their coupling were interpolated onto a much denser mesh.", "With an eighth of the points on the mesh for the Fermi surface, λ comes out within 1%. The full mesh's density of states is within 3% of the converged one. The phonons' own mesh wasn't refined. At q = (0, 0, 0.5) and q = (0.5, 0, 0.5) in the reciprocal axes of the cell that is given, where a distortion would double the primitive cell, the phonons are merely interpolated, so an instability there could be missed.", "A transition temperature of zero means that none was found down to 0.1 K."], "values": {"electron_phonon_coupling_lambda": 0.26, "lambda_by_the_element_that_moves": {"Hf": 0.21, "Se": 0.04}, "three_lowest_branches_share_of_lambda_percent": 48, "most_strongly_coupled_share_of_the_zone_that_gives_half_of_lambda_percent": 29, "superconducting_temperature_K": 0.0, "superconducting_temperature_at_other_mu_star_K": {"0.10": 0, "0.16": 0}, "superconducting_temperature_anisotropic_K": 0.0, "sommerfeld_coefficient_with_phonon_enhancement_mJ_per_K2_per_mol_of_formula_units": 3.3, "states_of_both_spins_at_fermi_level_per_eV_per_atom": 0.37, "plasma_energy_eV": 2.2, "root_mean_square_fermi_speed_1e6_m_per_s": 0.33, "coupling_weighted_logarithmic_mean_phonon_energy_meV": 12, "coupling_weighted_root_mean_square_phonon_energy_meV": 14, "lambda_times_mean_square_phonon_energy_meV2": 51, "phonon_energy_below_which_half_of_lambda_lies_meV": 12, "highest_phonon_energy_meV": 28}, "structure": {"cell": {"a": 3.444, "c": 12.197}, "sites": [["Hf", "4f", "1/3", "2/3", 0.094], ["Se", "2b", 0, 0, 0.25]], "relaxed_in": "r²SCAN", "starting_structure": "a calculated one from the Materials Project"}, "ground_state": {"method": "r²SCAN", "program": "dft", "energy_above_hull_meV_per_atom": 0, "magnetic_order": "none"}, "run_times": {"this_property": ["r²SCAN single point, 2 runs (6 atoms): 5 s (98 k-points) and 6 s (784 k-points) on 4 vCPUs.", "r²SCAN relaxation (6 atoms, 363 k-points, 3 steps): 11 s on 4 vCPUs (AMD EPYC).", "r²SCAN DFPT electron–phonon coupling with its ground state, Boltzmann resistivity and Eliashberg equations (6 atoms, 432 k-points, 16-point q-mesh, 8,192-point fine k- and q-mesh): 11 min on 60 vCPUs (AMD EPYC).", "Together these used 11 vCPU-hours."]}}